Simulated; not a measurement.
{"formula": "TlMnF4·H2O", "space_group": "C2/c", "property": "orbital make-up of the electronic states", "method": {"name": "r²SCAN+U (U = 1.7 eV on Mn), with Löwdin's projections of the states", "program": "our DFT code", "known_error": "In our tests on eleven compounds of Cr to Ni, VASP's U, which acts on other orbitals than our DFT code's, gave the d states 1 to 9 points more of the valence edge, in one made the lowest empty state another band's, and moved the d states' centre up by up to 0.4 eV and the anion's p down by up to 0.6 in the five where those were compared, while another choice of orbitals often changes a share by 10 to 60% of itself."}, "notes": ["Our DFT code projects the states on free atoms' orbitals, made orthogonal by Löwdin's method, and our own script averages over energy, so counts and shares are approximate.", "A shell's centre is the mean energy of the middle 80% of its filled states, over all its element's atoms, and its marks are the means around their 10% and 90% points. Its count includes its share of the bonds, so a formally empty shell has one too.", "What a shell has below the lowest energy that is counted, as in the 2s bands of N, O and F, is left out, so its count can be short.", "Energies are from the valence-band top, and states are counted down to −12 eV, or −17 for Tl 6s. A shell may have gaps between its marks, so its centre is a mean and needn't be a level. Weight in a distant band can pull a mark far out, and the centre too.", "The U lowers the filled states of the shell that it acts on and raises the empty ones, so these figures depend on its size.", "The shares of the highest filled and the lowest empty state are means over any states that are degenerate with them. Those within 0.3 eV can differ, since a flatter band nearby can outweigh that state.", "The rest of the states lies in shells that aren't named, such as most elements' outer s, or in no orbital, as between the atoms. Most metals' empty p shells aren't projected on, so their neighbours' counts and shares take in part of that weight.", "These states are calculated without spin–orbit coupling, which would split Tl 6p.", "The remaining notes are on the crystal's structure and ground state.", "In our tests on five chlorides and bromides, the gap in r²SCAN with a U was up to 1.5 eV too narrow. We have tested no fluoride, whose gap may be several eV too narrow.", "r²SCAN+U can choose the wrong magnetic order, or give one to a crystal that really has none."], "caution": "The crystal's structure or ground state is in some doubt; see the notes after the results.", "values": {"filled_shells": {"Tl 6s": {"electrons_per_atom": 1.9, "centre_eV": -2.41, "lower_mark_eV": -5.2, "upper_mark_eV": -1.0}, "Tl 6p": {"electrons_per_atom": 0.4, "centre_eV": -3.77, "lower_mark_eV": -5.5, "upper_mark_eV": -1.8}, "Mn 3d": {"electrons_per_atom": 4.8, "centre_eV": -3.67, "lower_mark_eV": -5.8, "upper_mark_eV": -0.9}, "O 2p": {"electrons_per_atom": 5.0, "centre_eV": -4.38, "lower_mark_eV": -7.9, "upper_mark_eV": -1.8}, "H 1s": {"electrons_per_atom": 0.3, "centre_eV": -7.44, "lower_mark_eV": -7.9, "upper_mark_eV": -4.8}, "F 2p": {"electrons_per_atom": 5.6, "centre_eV": -3.77, "lower_mark_eV": -5.5, "upper_mark_eV": -2.2}}, "shares_within_0.3_eV_of_the_valence_band_top_percent": {"Mn 3d": 48, "O 2p": 31, "F 2p": 16, "Tl 6s": 1, "the rest": 3}, "shares_within_0.3_eV_of_the_conduction_band_bottom_percent": {"Mn 3d": 63, "F 2p": 30, "O 2p": 1, "Tl 6p": 1, "the rest": 4}, "shares_of_the_highest_filled_state_percent": {"Mn 3d": 46, "O 2p": 31, "F 2p": 16, "Tl 6s": 4, "the rest": 3}, "shares_of_the_lowest_empty_state_percent": {"Mn 3d": 64, "F 2p": 24, "Tl 6p": 4, "O 2p": 1, "the rest": 6}}, "structure": {"cell": {"a": 13.626, "b": 6.6, "c": 10.361, "beta": 102.4}, "sites": [["Tl", "8f", 0.0812, 0.2366, 0.4347], ["Mn", "4c", 0.25, 0.25, 0], ["Mn", "4e", 0, 0.744, 0.25], ["O", "8f", 0.2343, 0.3153, 0.2003], ["H", "8f", 0.1794, 0.4103, 0.2006], ["H", "8f", 0.2059, 0.1205, 0.7468], ["F", "8f", 0.0713, 0.4543, 0.6824], ["F", "8f", 0.0746, 0.0586, 0.6873], ["F", "8f", 0.1052, 0.2453, 0.9384], ["F", "8f", 0.2499, 0.4789, 0.4671]], "relaxed_in": "r²SCAN+U (U = 1.7 eV on Mn)", "starting_structure": "a calculated one from the Materials Project"}, "ground_state": {"method": "r²SCAN+U", "program": "our DFT code", "energy_above_hull_meV_per_atom": 0, "magnetic_order": "ferrimagnetic"}, "notes_on_the_results": {"notes": ["The remaining notes are on the crystal's structure and ground state.", "Its opposed Mn moments are equal, as in an antiferromagnet, and it counts as ferrimagnetic only because no symmetry relates their sites.", "The electrons with a U may settle in several states, and this is the lowest that a search found in this cell."]}, "run_times": {"this_property": ["Our DFT code, r²SCAN+U single point with density of states (36 atoms, 75 k-points, 600-point k-mesh for the density of states, spin-polarised): 5.5 min on 16 vCPUs (AMD EPYC)."]}}